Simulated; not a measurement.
{"formula": "Ge2Sb2Te5", "space_group": "P-3m1", "property": "point defect", "of": {"defect": "Te vacancy", "site": ["Te", "2d", "1/3", "2/3", 0.4126]}, "method": {"name": "HSE06 supercell at one k-point, with the atoms held where r²SCAN+rVV10 left them after a search in PBEsol, and corrected for its size", "program": "VASP 6.6.1, with our DFT code for the band gap and the permittivities, and pydefect 0.10.1 for the correction", "known_error": "Seven anion vacancies' levels were 0.5 eV from measured ones on average."}, "notes": ["The remaining notes are on the crystal's structure and ground state.", "A crystal with this formula and space group has been made, but this one began from another, predicted structure, and needn't have the same arrangement of atoms.", "Without spin–orbit coupling, a narrow gap in r²SCAN+rVV10 of a compound of Sb, Te, Hg or Tl can be too wide as well as too narrow.", "With spin–orbit coupling a gap in r²SCAN+rVV10 is usually too narrow, so it needn't be nearer the real one than the gap without."], "caution": "Some of these results are doubtful; see the notes after them.", "structure": {"cell": {"a": 4.246, "c": 17.214}, "sites": [["Ge", "2d", "1/3", "2/3", 0.0993], ["Sb", "2c", 0, 0, 0.3134], ["Te", "1a", 0, 0, 0], ["Te", "2d", "1/3", "2/3", 0.4126], ["Te", "2d", "1/3", "2/3", 0.8038]], "relaxed_in": "r²SCAN+rVV10", "starting_structure": "a calculated one from the Materials Project"}, "values": {"host_band_gap_eV": 0.53, "stable_charges": null, "transition_levels": [{"charges": "+2/0", "above_valence_band_eV": null, "below_conduction_band_eV": null}]}, "ground_state": {"method": "r²SCAN+rVV10", "program": "our DFT code", "energy_above_hull_meV_per_atom": 17, "magnetic_order": "none"}, "notes_on_the_results": {"notes": ["Charges from +2 to 0 were calculated, in a supercell of 63 atoms whose images lie 11.2 Å apart. There, at one mean-value k-point, away from Γ, VASP relaxed nine defect structures with PBEsol, and then, with r²SCAN+rVV10, the best at each charge that the defect held. A relaxation stops, often at its first step in the second functional, once it is predicted to gain under 4 meV more in the first or 8 meV in the second, and that gain is counted. One that runs out of steps may have up to 50 meV left. The size correction (after Kumagai and Oba) uses a static permittivity taken as 56 to over 200 by axis. In our DFT code's perturbation theory with r²SCAN a polar vibration is imaginary, at 57i cm⁻¹, perhaps only for want of k-points, and that vibration is taken as real and very soft. That functional gives this crystal a direct gap of only 0.31 eV, so the permittivity is a rough one, from a coarse k-mesh that avoids the points of high symmetry. Of three sites it is on the one that is lowest at a charge of +2, by 0.26 and 0.34 eV in PBEsol. Its other charges were started only there, and on another site its levels may differ.", "VASP then ran HSE06 on three of the defect's structures and on the perfect cell, with the atoms held. Those are the states that were stable in r²SCAN or might become so, and the hybrid hasn't tested any other charge. The valence-band top is the perfect cell's highest level, moved by r²SCAN's step from its k-point to the true top, and the gap of 0.5 eV is HSE06's by our DFT code. Spin–orbit coupling is left out, and may narrow that gap by up to a few tenths of an eV.", "As the Fermi level rises through the gap, the defect's charge seems to go from +2 to 0. (+2/0) isn't settled: at a charge of +1, not every starting structure settled in the search for a distortion that traps its electron. Whatever that state's energy, the charges +2 and 0 cross 0.19 eV above the valence-band top and 0.34 eV below the conduction-band bottom. The charge of 0 may not be stable at all, since the state at a charge of +1 may lie lower. No negative state was found to be stable in the gap.", "Counting from the valence-band top, the study from r²SCAN+rVV10's energies, in the same gap, has (+2/0) at 0.10 eV.", "At a charge of +2, its 3 nearest Sb (at first 2.99 Å away) move about 0.1 Å outwards. At a charge of 0, its 3 nearest Sb (at first 2.99 Å away) move by up to 0.1 Å outwards and 0.4 Å inwards.", "No run was made at a negative charge, since the search stops where PBEsol shows no level of the defect's own for more electrons, so such a state isn't ruled out. Not every starting structure settled in the search for a distortion that traps an electron at a charge of +2, so a lower state at a charge of +1 may have been missed.", "These further numbers aren't settled. By HSE06's own states, at +2, +1 and 0, (+2/+1) lies 0.02 eV inside the conduction band."]}, "run_times": {"this_property": ["Our DFT code, r²SCAN single point, 2 runs (9 atoms): 8 s (36 k-points) and 10 s (225 k-points) on 4 vCPUs (AMD EPYC).", "Our DFT code, r²SCAN single point with band energies (9 atoms, 144 k-points, bands at 95 k-points): 9 s on 16 vCPUs (AMD EPYC).", "Our DFT code, r²SCAN single point with band energies, 5 runs (9 atoms): from 9 s (144 k-points, bands at 15 k-points) to 13 s (144 k-points, bands at 60 k-points) on 4 vCPUs (AMD EPYC), summing to 49 s.", "Our DFT code, HSE06 single point with band energies (9 atoms, 98 k-points, bands at 6 k-points): 2.6 min on 16 vCPUs (AMD EPYC).", "Our DFT code, r²SCAN DFPT permittivity and Born charges with their ground state (9 atoms, 36 k-points): 7.2 min on 4 vCPUs (AMD EPYC).", "Our DFT code, r²SCAN DFPT Γ-point phonons with their ground state (9 atoms, 36 k-points): 3.6 min on 16 vCPUs (AMD EPYC).", "pydefect, finite-size charge corrections, 10 runs: 2 to 4 s each on 4 vCPUs, summing to 28 s.", "Its runs, timed or not, include those on the perfect crystal, and the semilocal search for the defect's structures."]}}